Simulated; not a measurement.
{"formula": "La6Co2Pd", "space_group": "P-31m", "property": "electric field gradients and quadrupole couplings", "method": {"name": "r²SCAN+rVV10", "program": "our DFT code", "known_error": "In our tests on 74 crystals, 83 quadrupole couplings of various elements lay typically 10% from the measured ones, and within 25% four times in five, though small ones can be far off."}, "notes": ["The gradients are for atoms at rest. Vzz is the tensor's principal value of largest size. A coupling is the size of eQVzz/h, for the isotope's tabulated quadrupole moment Q (Stone, IAEA, INDC(NDS)-0833, 2021).", "The gradient at Pd is what is left of large parts that cancel. In our repeats of gradients over 0.3 × 10²¹ V/m² that passed our other checks, our DFT code's and VASP's sizes differed by over a quarter at 3 of 36 sites of Pd and 12 of 55 of Pt.", "The remaining notes are on the crystal's structure and ground state.", "r²SCAN puts the magnetic metals Cr, Fe and Co too low in energy beside many of their compounds, so one that has been made can seem unstable, most of all where that element is among its competing phases."], "caution": "Some of these results are doubtful; see the notes after them.", "values": {"sites": {"La": {"Vzz_1e21_V_per_m2": -3.01, "asymmetry": 0.21, "isotope": "139La", "quadrupole_coupling_size_MHz": 15.0, "highest_NQR_line_MHz": 3.2}, "Co": {"Vzz_1e21_V_per_m2": -0.28, "asymmetry": 0.0, "Vzz_axis": "along c", "isotope": "59Co", "quadrupole_coupling_size_MHz": 2.89, "highest_NQR_line_MHz": 0.619}, "Pd": {"Vzz_1e21_V_per_m2": -1.71, "asymmetry": 0.0, "isotope": "105Pd", "quadrupole_coupling_size_MHz": 27.2, "highest_NQR_line_MHz": 8.17}}}, "structure": {"cell": {"a": 7.038, "c": 6.685}, "sites": [["La", "6k", 0.3535, 0, 0.2289], ["Co", "2c", "1/3", "2/3", 0], ["Pd", "1a", 0, 0, 0]], "relaxed_in": "r²SCAN+rVV10", "starting_structure": "a calculated one from the Alexandria database"}, "ground_state": {"method": "r²SCAN+rVV10", "program": "our DFT code", "energy_above_hull_meV_per_atom": 132, "magnetic_order": "none"}, "notes_on_the_results": {"notes": ["By Löwdin's projections, Co's d orbitals hold 8.01 electrons, and dxy + dx²−y² − (dxz + dyz)/2 − dz² is 0.00, with z along the axis of Vzz. These counts move charge from anions to cations, so they compare only between sites with like neighbours, and to about 0.03 electron. A positive imbalance makes Vzz more positive, but uneven p orbitals, which aren't counted, often outweigh it.", "At La and Pd, a coarser mesh of k-points may change the gradient by up to a quarter, or by 0.04 × 10²¹ V/m² where it is small."]}, "run_times": {"this_property": ["Our DFT code, r²SCAN+rVV10 single point with electric field gradients, 2 runs (9 atoms): 23 s (768 k-points) and 32 s (1,452 k-points) on 16 vCPUs (AMD EPYC).", "Our DFT code, r²SCAN+rVV10 single point (9 atoms, 392 k-points): 20 s on 16 vCPUs (AMD EPYC).", "Together these used 20 vCPU-minutes."]}}